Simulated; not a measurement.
{"formula": "Cu3Zn", "space_group": "Pmmn", "property": "relaxed structure and formation energy", "method": {"name": "r²SCAN", "program": "dft", "known_error": "On alloys and other crystals with few anions or none in our tests, it missed measured formation enthalpies by 0.05 eV per atom and volumes by 1.5% on average. Its competing phases and elements may have used any of our builds. Put on one zero, their energies agreed within 0.13 meV per atom in nine of ten, but about one magnetic run in fifty ended in another state."}, "notes": ["A learned potential took the relaxation's first steps, and DFT finished it. No distortion of lower symmetry was looked for, except any that an order of spins or orbitals brings, so the crystal may be unstable against one.", "The hull is built from a list of measured and predicted phases of these elements, in the same method. Most of those were relaxed by a learned potential and then loosely by DFT, which in a few left the potential's cell as it was.", "In our tests the cohesive energies of 22 transition metals missed by 0.4 eV per atom on average, and a compound carries its elements' errors in proportion.", "The states at the Fermi level are averaged over about 0.1 eV.", "A label such as Cu1 counts that element's sites, in the structure's order.", "The formation energy is relative to fcc Cu and hcp Zn."], "structure": {"origin_choice": 2, "cell": {"a": 4.191, "b": 5.126, "c": 4.427}, "sites": [["Cu", "2a", 0.25, 0.25, 0.1712], ["Cu", "4e", 0.25, 0, 0.6666], ["Zn", "2b", 0.25, 0.75, 0.1672]], "relaxed_in": "r²SCAN", "before_relaxation": {"source": "a calculated one from the Alexandria database", "space_group": "Pmmn", "origin_choice": 2, "cell": {"a": 4.257, "b": 5.215, "c": 4.475}, "sites": [["Cu", "2a", 0.25, 0.25, 0.1737], ["Cu", "4e", 0.25, 0, 0.6687], ["Zn", "2b", 0.25, 0.75, 0.1693]]}}, "values": {"formation_energy_eV_per_atom": -0.074, "energy_above_hull_meV_per_atom": 0, "cohesive_energy_eV_per_atom": 3.36, "band_gap_eV": 0.0, "states_at_fermi_level_per_eV_per_atom": 0.25, "unenhanced_sommerfeld_coefficient_mJ_per_K2_per_mol_of_atoms": 0.6, "density_g_per_cm3": 8.94, "volume_Å3_per_atom": 11.89, "magnetic_order": "none", "dimensions_of_bonding": 3, "is_polar": false, "nearest_neighbours_Å": {"Cu–Cu": 2.54, "Cu–Zn": 2.56}, "neighbours": {"Cu1": "8 Cu (2 at 2.54, 4 at 2.56 and 2 at 2.58 Å) and 4 Zn (2 at 2.56 and 2 at 2.58 Å) [anticuboctahedron]", "Cu2": "8 Cu (1 at 2.54, 6 at 2.56 and 1 at 2.58 Å) and 4 Zn at 2.56 Å [anticuboctahedron]", "Zn": "12 Cu (10 at 2.56 and 2 at 2.58 Å) [anticuboctahedron]"}, "shortest_distances_of_other_pairs_Å": {"Zn–Zn": 3.63}, "lowest_mixture_of_other_formulas": [{"formula": "Cu8Zn3", "space_group": "C2/m", "share_of_atoms": 0.733, "formation_energy_eV_per_atom": -0.076, "structure_is_from": "Alexandria"}, {"formula": "Cu13Zn3", "space_group": "P-6m2", "share_of_atoms": 0.267, "formation_energy_eV_per_atom": -0.055, "structure_is_from": "Alexandria"}], "energy_above_that_mixture_meV_per_atom": -4}, "measured": ["Measured on Cu3Zn (phase not stated): formation enthalpy -30.1 kJ/mol (298 K).", "Measured on Cu3Zn (phase not stated): formation enthalpy -30.1 kJ/mol, or -0.0781 eV/atom (298 K)."], "notes_on_the_results": {"notes": ["Another structure of this formula, one built by analogy with a form of Au₃Zn, in space group I4/mmm, lies 2 meV per atom below the crystal, which counts as a tie, and has nearly the same volume.", "No lower state came from starting with parallel spins."]}, "run_times": {"relaxation_and_ground_state": ["The learned potential PET-MAD, first guess at the structure, which DFT may not use (8 atoms): 12 s on 4 vCPUs (AMD EPYC).", "r²SCAN single point, 5 runs (8 atoms): from 9 s (96 k-points, spin-polarised) to 33 s (896 k-points) on 4 vCPUs (Intel Xeon), summing to 1.8 min.", "r²SCAN relaxation, 2 runs (8 atoms): 9 s (420 k-points, 7 steps) and 11 s (896 k-points, 5 steps) on 16 vCPUs.", "r²SCAN single point with band energies (8 atoms, 490 k-points, bands at 380 k-points): 6 s on 16 vCPUs (AMD EPYC).", "Together these used 15 vCPU-minutes."]}}